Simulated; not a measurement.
{"material": "amorphous SiO₂/largely crystalline HfO₂ with an oxide layer of 75% Li and 25% V", "family": "dipole layers between amorphous silica and largely crystalline hafnia", "design": {"dopant": "V", "codopant": "Li", "share": 75}, "added_cations_1e14_per_cm2": {"Li": 5.44, "V": 1.81}, "method": "Learned potentials made this structure. NEP89 quenched the two films, and PET-MAD relaxed them, and then, with every mass set to 25 u, melted the middle of the stack at 5000 K, held it at 3200 K for 4.5 ps, cooled it to 1400 K in 9 ps and then to 100 K, and relaxed it. r²SCAN at 500 eV (PAW, Γ point, dipole correction) then relaxed it for up to 12 steps, towards 0.12 eV/Å. Atoms tagged 0 stayed where the potentials put them, and those tagged 2 moved as one body. The undoped stacks' and crystalline oxides' values were calculated beforehand in the DFT code, with the same PAW files. A threshold shift is the vacuum step of a blank, which is the same stack with a layer of HfO₂, less this stack's.", "check_against_measurements": "This method missed its check: for six elements, differences between mean shifts were 0.32 V off, where 0.25 was allowed and predicting no change gives 0.44. That supports a large change's direction, and not its size. The other quantities are unchecked. No measured shift was compared for Li. No measured shift was compared for V.", "limits": "There is no silicon channel, gate metal or fixed charge, and the layer was put at the interface by hand. The potentials have no explicit long-range electrostatics. PET-MAD's energies favour large dipoles more than r²SCAN's do, so it probably exaggerates differences between layers. The slab's free faces can set its gap. The melt's height is fixed by an assumed volume for each oxide, which the added thickness mostly repeats.", "note": "This is one small glass. Its step scatters from glass to glass by 0.6 to 1.2 V, depending on the layer, so only the mean of many is a prediction. A state's shares are as the DFT code divides it among the atoms, and another division would give other shares.", "zero_of_the_shifts": "The blank only adds HfO₂ to HfO₂, which should shift nothing, yet its vacuum step lies 0.26 ± 0.05 V from that of the stack with no layer, for an unknown cause. So the zero of these shifts is unsure by about that much, and those from the blank were mostly more negative than the measured ones.", "threshold_shift_of_all_cells_V": {"mean": -0.813, "standard_error": 0.087, "cells": 126, "mean_from_the_stack_with_no_layer": -0.547}, "r2SCAN": {"vacuum_step_hafnia_less_silica_eV": -3.709, "slab_gap_eV": 0.812, "highest_filled_state_shares": {"Si": 0.04, "O": 0.94, "Hf": 0.0, "V": 0.0, "Li": 0.02}, "lowest_empty_state_shares": {"Si": 0.01, "O": 0.26, "Hf": 0.03, "V": 0.7, "Li": 0.0}, "threshold_shift_V": 2.201, "largest_force_left_eV_per_angstrom": 0.07, "dopants": {"Li": {"effective_coordination_number": 3.1, "oxygen_bond_angstrom": 1.959, "share_of_its_oxygens_on_Si": 0.62, "share_of_its_oxygens_on_Hf": 0.56}, "V": {"effective_coordination_number": 3.95, "oxygen_bond_angstrom": 1.729, "share_of_its_oxygens_on_Si": 0.11, "share_of_its_oxygens_on_Hf": 0.78}}, "Si_O_Si_bridges": 41, "oxygens_on_one_Si": 14, "O_O_bonds": 0}, "structure_from_the_learned_potentials": {"cell_angstrom": [10.5, 10.5, 28.0], "elements": "Si O O O O O O Si O Si O O Si O Si Si O O O O O O O Si O Si Si Si O Si O O Si O Si O O O Si Si O O O O O O Si Si O O O O O O Si Si O O O O O Si Si O O O O Si O Si O Si O Hf Hf O Hf Hf Hf O O Hf Hf O O Hf Hf O Hf O O O O O O O Hf O Hf Hf O O O Hf O O O O O O Hf O O Hf O O O Hf O O O Hf O O O Hf O Hf O O O O O O O Hf Hf O Hf Hf O O O O O V Li O Li Li V Li Li O O Li O O O O", "tags": "0001010101010001011001101010100111000001011010011110001100101100101111101222212122212212112121222111122122112211111112222221122111212121122121111111111111111111", "positions_angstrom": [[4.192, 7.309, 6.228], [10.113, 2.678, 6.904], [5.676, 0.878, 5.106], [4.384, 4.996, 12.102], [7.445, 2.252, 6.612], [6.724, 8.917, 12.354], [2.158, 2.069, 6.383], [7.113, 7.299, 16.027], [2.629, 6.923, 6.001], [1.816, 2.61, 13.796], [1.363, 6.406, 8.329], [2.193, 5.331, 10.646], [7.486, 5.762, 8.562], [6.693, 7.176, 8.449], [5.198, 10.013, 5.925], [8.412, 0.305, 9.798], [8.448, 8.192, 6.362], [7.748, 5.24, 10.05], [8.097, 6.674, 12.173], [10.499, 6.681, 5.961], [5.989, 3.708, 5.238], [3.731, 3.332, 10.085], [1.824, 7.853, 10.409], [3.377, 1.341, 7.178], [2.262, 9.85, 11.991], [1.363, 6.176, 6.701], [7.591, 7.831, 13.165], [5.959, 2.256, 5.988], [8.925, 8.358, 13.956], [1.162, 3.162, 7.064], [6.44, 9.789, 6.946], [9.253, 4.293, 12.076], [1.206, 6.408, 9.928], [9.556, 0.309, 10.876], [8.837, 1.728, 7.209], [5.156, 6.067, 5.869], [8.263, 9.516, 8.765], [6.666, 4.734, 7.608], [5.213, 7.354, 9.066], [10.418, 7.744, 14.015], [4.788, 8.552, 5.322], [4.751, 0.063, 11.873], [4.649, 5.953, 9.704], [4.737, 2.256, 7.088], [6.898, 0.284, 10.468], [1.644, 3.34, 8.62], [6.424, 5.077, 6.014], [5.931, 9.702, 11.152], [0.609, 7.936, 12.601], [2.982, 1.804, 12.97], [0.04, 6.178, 14.451], [8.926, 6.031, 7.879], [8.643, 1.626, 8.816], [3.774, 10.405, 6.594], [3.403, 0.27, 12.724], [8.85, 5.552, 11.219], [4.245, 7.67, 7.826], [7.83, 5.786, 5.514], [5.279, 8.577, 10.152], [1.404, 4.589, 6.378], [0.812, 8.563, 15.125], [2.072, 8.224, 11.971], [8.938, 6.659, 6.368], [8.978, 0.225, 6.596], [0.293, 2.572, 13.36], [2.813, 1.052, 8.676], [10.197, 6.19, 10.489], [2.439, 2.372, 9.656], [1.501, 1.847, 10.787], [3.788, 4.88, 10.613], [8.186, 6.086, 16.106], [8.029, 9.513, 7.154], [7.502, 0.902, 18.247], [9.608, 1.3, 22.467], [4.36, 9.133, 21.366], [0.861, 7.694, 22.891], [6.109, 1.298, 22.468], [3.116, 1.732, 19.256], [9.608, 6.549, 22.466], [4.423, 3.335, 19.314], [2.61, 8.017, 21.074], [7.858, 9.136, 21.369], [2.609, 6.546, 22.463], [2.511, 9.376, 16.88], [0.856, 5.254, 22.833], [0.859, 3.883, 21.365], [9.493, 7.265, 19.046], [7.854, 5.256, 22.84], [3.889, 7.733, 17.212], [9.996, 7.618, 17.121], [7.86, 2.448, 22.893], [7.438, 8.715, 16.733], [6.109, 2.769, 21.078], [10.415, 10.257, 16.921], [7.86, 7.697, 22.894], [4.358, 7.694, 22.892], [7.858, 3.886, 21.368], [4.958, 9.503, 16.516], [6.253, 9.652, 18.123], [6.268, 2.386, 18.742], [8.056, 9.118, 19.278], [2.609, 2.766, 21.072], [4.357, 2.445, 22.892], [3.598, 5.624, 13.808], [7.854, 0.007, 22.842], [9.597, 0.047, 20.882], [5.017, 1.88, 15.73], [3.69, 6.988, 15.378], [0.861, 2.445, 22.891], [2.604, 0.042, 20.881], [2.157, 5.384, 18.494], [7.702, 6.554, 18.986], [4.824, 0.917, 18.488], [3.605, 0.483, 16.036], [9.742, 3.662, 16.473], [3.207, 7.431, 12.789], [6.176, 3.809, 17.276], [0.86, 9.133, 21.365], [9.608, 8.021, 21.078], [6.104, 0.046, 20.882], [0.856, 0.004, 22.835], [4.359, 3.884, 21.365], [2.606, 5.292, 20.88], [7.316, 3.042, 14.711], [2.204, 4.223, 13.807], [6.109, 6.546, 22.467], [6.103, 5.295, 20.88], [6.134, 5.492, 18.586], [10.159, 1.932, 18.446], [0.349, 9.059, 19.192], [4.359, 0.003, 22.837], [10.494, 5.568, 18.503], [6.11, 8.019, 21.078], [4.11, 5.946, 18.493], [9.597, 5.296, 20.881], [10.113, 5.58, 16.325], [9.48, 0.137, 18.695], [9.609, 2.77, 21.078], [2.609, 1.297, 22.465], [0.944, 2.732, 17.015], [4.359, 5.252, 22.836], [1.951, 7.244, 17.757], [7.576, 3.837, 19.304], [1.692, 3.385, 18.962], [5.051, 4.57, 14.779], [5.934, 3.334, 15.499], [0.88, 0.109, 10.705], [4.73, 8.725, 19.045], [10.313, 2.116, 11.475], [4.426, 8.402, 14.253], [0.836, 8.828, 16.838], [9.276, 3.674, 18.498], [0.39, 4.571, 12.953], [5.861, 6.758, 16.97], [2.358, 1.269, 17.583], [8.936, 3.124, 13.526], [6.605, 7.431, 14.445], [3.596, 10.149, 14.224], [1.677, 4.641, 16.698], [1.982, 1.983, 15.328]]}, "structure_after_r2SCAN": {"cell_angstrom": [10.5, 10.5, 28.0], "elements": "Si O O O O O O Si O Si O O Si O Si Si O O O O O O O Si O Si Si Si O Si O O Si O Si O O O Si Si O O O O O O Si Si O O O O O O Si Si O O O O O Si Si O O O O Si O Si O Si O Hf Hf O Hf Hf Hf O O Hf Hf O O Hf Hf O Hf O O O O O O O Hf O Hf Hf O O O Hf O O O O O O Hf O O Hf O O O Hf O O O Hf O O O Hf O Hf O O O O O O O Hf Hf O Hf Hf O O O O O V Li O Li Li V Li Li O O Li O O O O", "tags": "0001010101010001011001101010100111000001011010011110001100101100101111101222212122212212112121222111122122112211111112222221122111212121122121111111111111111111", "positions_angstrom": [[4.192, 7.309, 6.228], [10.113, 2.678, 6.904], [5.676, 0.878, 5.106], [4.428, 4.91, 12.077], [7.445, 2.252, 6.612], [6.782, 8.792, 12.376], [2.158, 2.069, 6.383], [7.158, 7.078, 16.011], [2.629, 6.923, 6.001], [1.83, 2.446, 13.785], [1.363, 6.406, 8.329], [2.229, 5.284, 10.648], [7.486, 5.762, 8.562], [6.693, 7.176, 8.449], [5.198, 10.013, 5.925], [8.459, 0.291, 9.786], [8.448, 8.192, 6.362], [7.742, 5.213, 10.044], [8.175, 6.539, 12.21], [10.499, 6.681, 5.961], [5.989, 3.708, 5.238], [3.78, 3.312, 10.031], [1.817, 7.788, 10.416], [3.377, 1.341, 7.178], [2.313, 9.748, 11.985], [1.363, 6.176, 6.701], [7.638, 7.69, 13.178], [5.959, 2.256, 5.988], [8.958, 8.207, 14.012], [1.162, 3.162, 7.064], [6.44, 9.789, 6.946], [9.263, 4.135, 12.011], [1.22, 6.342, 9.92], [9.655, 0.282, 10.813], [8.837, 1.728, 7.209], [5.156, 6.067, 5.869], [8.263, 9.516, 8.765], [6.666, 4.734, 7.608], [5.213, 7.354, 9.066], [10.444, 7.574, 14.021], [4.788, 8.552, 5.322], [4.833, -0.023, 11.922], [4.665, 5.952, 9.712], [4.737, 2.256, 7.088], [6.986, 0.231, 10.551], [1.644, 3.34, 8.62], [6.424, 5.077, 6.014], [6.011, 9.629, 11.181], [0.622, 7.852, 12.621], [3.038, 1.661, 13.005], [0.064, 6.003, 14.437], [8.926, 6.031, 7.879], [8.643, 1.626, 8.816], [3.774, 10.405, 6.594], [3.46, 0.14, 12.724], [8.876, 5.434, 11.194], [4.245, 7.67, 7.826], [7.83, 5.786, 5.514], [5.306, 8.553, 10.175], [1.404, 4.589, 6.378], [0.879, 8.34, 15.149], [2.08, 8.128, 11.97], [8.938, 6.659, 6.368], [8.978, 0.225, 6.596], [0.303, 2.41, 13.367], [2.813, 1.052, 8.676], [10.228, 6.083, 10.499], [2.46, 2.375, 9.644], [1.572, 1.85, 10.818], [3.824, 4.846, 10.576], [8.227, 5.858, 16.079], [8.029, 9.513, 7.154], [7.556, 0.642, 18.237], [9.665, 1.001, 22.455], [4.418, 8.835, 21.354], [0.919, 7.396, 22.878], [6.166, 1.0, 22.455], [3.185, 1.476, 19.236], [9.665, 6.251, 22.454], [4.498, 3.092, 19.287], [2.667, 7.718, 21.061], [7.915, 8.838, 21.357], [2.667, 6.248, 22.451], [2.568, 9.153, 16.912], [0.913, 4.955, 22.82], [0.916, 3.584, 21.352], [9.521, 7.021, 19.013], [7.911, 4.957, 22.827], [3.934, 7.494, 17.176], [10.027, 7.377, 17.102], [7.917, 2.15, 22.881], [7.493, 8.476, 16.746], [6.167, 2.47, 21.065], [10.471, 10.01, 16.933], [7.918, 7.399, 22.881], [4.416, 7.396, 22.88], [7.915, 3.587, 21.355], [4.999, 9.289, 16.532], [6.296, 9.399, 18.132], [6.314, 2.156, 18.633], [8.115, 8.84, 19.275], [2.666, 2.468, 21.06], [4.414, 2.147, 22.879], [3.594, 5.459, 13.749], [7.912, -0.292, 22.829], [9.654, -0.252, 20.87], [5.093, 1.654, 15.854], [3.755, 6.792, 15.352], [0.919, 2.146, 22.879], [2.662, -0.256, 20.869], [2.176, 5.14, 18.462], [7.755, 6.261, 18.977], [4.891, 0.642, 18.583], [3.65, 0.255, 16.016], [9.774, 3.438, 16.509], [3.198, 7.31, 12.793], [6.255, 3.636, 17.22], [0.917, 8.834, 21.353], [9.665, 7.722, 21.066], [6.162, -0.253, 20.869], [0.913, -0.295, 22.822], [4.416, 3.585, 21.352], [2.663, 4.993, 20.868], [7.293, 2.867, 14.627], [2.215, 4.06, 13.779], [6.167, 6.248, 22.454], [6.16, 4.996, 20.868], [6.151, 5.26, 18.56], [10.224, 1.665, 18.467], [0.415, 8.791, 19.188], [4.417, -0.295, 22.825], [10.542, 5.331, 18.5], [6.167, 7.721, 21.066], [4.131, 5.7, 18.47], [9.654, 4.997, 20.868], [10.151, 5.356, 16.294], [9.523, -0.113, 18.681], [9.666, 2.472, 21.066], [2.666, 0.998, 22.452], [0.977, 2.497, 16.997], [4.416, 4.954, 22.824], [1.978, 6.994, 17.694], [7.621, 3.532, 19.294], [1.743, 3.144, 18.959], [4.993, 4.328, 14.76], [5.941, 3.137, 15.459], [0.987, 0.082, 10.603], [4.807, 8.439, 19.058], [10.344, 2.027, 11.421], [4.461, 8.207, 14.184], [0.902, 8.578, 16.856], [9.314, 3.412, 18.471], [0.4, 4.371, 12.87], [5.91, 6.532, 16.966], [2.427, 1.05, 17.568], [8.909, 2.925, 13.406], [6.644, 7.245, 14.439], [3.648, 9.971, 14.213], [1.719, 4.392, 16.676], [2.006, 1.795, 15.318]]}, "run_times": ["melt and quench of 2 cells with the learned potential PET-MAD, 64 runs (160 atoms): 2,052 to 5,844 s each on 4 vCPUs (AMD EPYC, Intel Xeon).", "r²SCAN relaxation, 127 runs (160 atoms): 99 to 671 s each on 16 vCPUs (AMD EPYC, Intel Xeon).", "HSE06 single point, 4 runs (160 atoms): 463 to 882 s each on 16 vCPUs (AMD EPYC, Intel Xeon)."]}